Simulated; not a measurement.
{"material": "monolayer ZrSe₂ on Ti(10-10)", "family": "contacts to monolayer semiconductors", "design": {"channel": "ZrSe2", "contact": "Ti", "face": "(10-10)"}, "system": "monolayer ZrSe₂ on Ti(10-10)", "channel": "ZrSe₂", "contact": "Ti", "contact_structure": "hcp", "contact_face": "(10-10)", "method": "One unstrained sheet on a slab of the contact, relaxed in r²SCAN+rVV10 by our DFT code, with 0.1 eV of Gaussian smearing, from a structure that the learned potential PET-MAD had chosen and relaxed. The free sheet's HSE06 band edges, with spin–orbit shifts from r²SCAN in VASP, are placed by the electrostatic potential at the sheet's innermost atoms. The values are the cells' weighted mean.", "check_against_measurements": {"summary": "Against published spectra of 18 monolayers on clean conductors (such as those of Bruix et al.), hole barriers were 0.20 eV off (root mean square, and 0.64 at worst), and the change from one channel to another 0.13 eV off, while three monolayer transistors' electron barriers (Xing et al. and Liu et al.) were 0.16 to 0.63 eV under the calculated ones. The change from one contact to another is much less sure: in those spectra it was 0.23 eV off, no better than predicting no change (0.20), and in devices, mostly of thicker flakes that were calculated as one sheet, it was 0.34 eV off against 0.42, a gain that rests on one laboratory's series, with only 5 of 14 large calculated changes measured at half their size or more. One more measured contact gave no result, as its relaxation didn't settle. A later comparison, with one spectrum each of MoSSe, WSSe, PtTe₂, phosphorene, arsenene and PbI₂ (such as that of Sakano et al.), was worse: their hole barriers were 0.38 eV off (0.73 for phosphorene), and a change of channel 0.41 eV, against 0.73 for predicting none. Beyond those, only the dichalcogenides of Mo and W, PtSe₂, InSe and GaSe were compared. The other properties, the metallic compounds and most of the other contacts weren't.", "properties": {"electron barrier": {"bar": "missed, with an error of 0.23 eV in a change of contact in spectra, against 0.20 for predicting no change, though it met the bar in devices and, over all the spectra, for a change of channel", "least_change_taken_as_resolved": "0.45 eV"}, "hole barrier": {"bar": "missed, with an error of 0.23 eV in a change of contact in spectra, against 0.20 for predicting no change, though it met the bar in devices and, over all the spectra, for a change of channel", "least_change_taken_as_resolved": "0.45 eV"}}, "failed": {"a barrier's change between two contacts, against spectra": "an error in a change of 0.23 eV, against a bar of 0.40 and 0.20 for predicting no change, though it beat that against devices"}}, "limits": "This is an ideal, clean and static contact to an undoped sheet, unlike a metal that is evaporated straight onto one. The free sheet's edges are moved rigidly, which leaves out the contact's screening of the gap and the mixing of their states. Barriers read from transistors can be far lower. Only pure Fe, Co and Ni have spin, and no charge density wave is looked for, though a contact's free top layer can relax into one. The sheet can shift one thin slab's work function by up to about 0.3 eV.", "caution": "Some of these results are doubtful; see the notes after them.", "definitions": "The electron barrier is the sheet's conduction edge less the Fermi level, and the hole barrier the Fermi level less its valence edge. The spacing is between the two facing planes of atoms. The work of separation parts the two without letting either relax.", "free_sheet": {"structure": "1T", "lattice_A": [3.792, 3.792], "ionisation_energy_eV": 6.015, "electron_affinity_eV": 4.972}, "values": {"electron_barrier_eV": 0.561, "hole_barrier_eV": 0.482, "work_function_of_slab_underside_eV": 4.009, "vacuum_level_change_on_adding_sheet_eV": 1.098, "rigid_work_of_separation_J_per_m2": 2.99, "spacing_between_outer_planes_A": 1.607}, "cells": [{"contact_thickness": "8 planes", "contact_strains": [0.0183, 0.0035], "area_A2": 124.55, "weight": 0.5, "values": {"electron_barrier_eV": 0.563, "hole_barrier_eV": 0.479, "work_function_of_slab_underside_eV": 4.001, "vacuum_level_change_on_adding_sheet_eV": 1.109, "rigid_work_of_separation_J_per_m2": 2.991, "spacing_between_outer_planes_A": 1.606}, "largest_force_eV_per_A": 0.029, "structure_from_learned_potential": {"cell_A": [[-7.585, 0.0, 0.0], [-1.896, -16.421, 0.0], [0.0, 0.0, 27.325]], "symbols": ["Zr", "Se", "Se", "Zr", "Se", "Se", "Zr", "Se", "Se", "Zr", "Se", "Se", "Zr", "Se", "Se", "Zr", "Se", "Se", "Zr", "Se", "Se", "Zr", "Se", "Se", "Zr", "Se", "Se", "Zr", "Se", "Se", "Ti", "Ti", "Ti", "Ti", "Ti", "Ti", "Ti", "Ti", "Ti", "Ti", "Ti", "Ti", "Ti", "Ti", "Ti", "Ti", "Ti", "Ti", "Ti", "Ti", "Ti", "Ti", "Ti", "Ti", "Ti", "Ti", "Ti", "Ti", "Ti", "Ti", "Ti", "Ti", "Ti", "Ti", "Ti", "Ti", "Ti", "Ti", "Ti", "Ti", "Ti", "Ti", "Ti", "Ti", "Ti", "Ti", "Ti", "Ti", "Ti", "Ti", "Ti", "Ti", "Ti", "Ti", "Ti", "Ti", "Ti", "Ti", "Ti", "Ti", "Ti", "Ti", "Ti", "Ti", "Ti", "Ti", "Ti", "Ti", "Ti", "Ti", "Ti", "Ti"], "positions_A": [[-13.893, -19.825, 18.03], [-13.931, -17.968, 19.966], [-11.885, -18.473, 16.572], [-10.253, -20.314, 17.878], [-10.191, -18.097, 19.72], [-8.47, -18.73, 16.593], [-12.136, -16.647, 18.52], [-11.972, -14.686, 20.296], [-10.087, -15.397, 17.052], [-13.732, -13.514, 18.621], [-13.576, -11.414, 20.307], [-11.911, -12.441, 16.866], [-8.23, -16.735, 18.594], [-8.132, -14.638, 20.205], [-6.467, -15.558, 16.849], [-10.145, -13.469, 18.87], [-9.878, -11.282, 20.325], [-8.218, -12.525, 17.068], [-11.778, -10.358, 18.646], [-11.516, -7.952, 19.802], [-9.686, -9.349, 17.004], [-7.852, -10.4, 18.819], [-7.994, -8.197, 20.25], [-6.043, -9.359, 16.918], [-10.349, -6.776, 17.521], [-10.217, -4.819, 19.415], [-7.845, -6.508, 16.937], [-6.189, -7.197, 18.841], [-6.34, -4.679, 19.573], [-4.747, -5.526, 16.388], [-1.347, -10.972, 15.127], [-4.428, -14.774, 15.467], [-0.858, -5.47, 14.876], [-3.959, -9.403, 15.282], [-6.451, -12.7, 15.239], [0.171, -0.171, 15.088], [-3.051, -3.951, 15.16], [-6.063, -7.363, 15.199], [-4.647, -1.349, 15.434], [-9.239, -13.763, 14.766], [-2.424, -0.93, 14.164], [-8.871, -8.164, 14.683], [-3.814, -12.014, 14.281], [-6.947, -15.362, 14.23], [-8.06, -2.798, 14.541], [-3.448, -6.524, 14.348], [-6.496, -9.964, 14.29], [-5.764, -4.294, 14.417], [-7.69, -11.86, 12.722], [-3.055, -15.509, 12.722], [-7.058, -6.386, 12.722], [-2.423, -10.035, 12.722], [-5.372, -13.684, 12.722], [-6.426, -0.912, 12.722], [-1.791, -4.561, 12.722], [-4.74, -8.211, 12.722], [-4.108, -2.737, 12.722], [-8.006, -14.597, 11.908], [-1.475, -1.825, 11.908], [-7.374, -9.123, 11.908], [-2.739, -12.772, 11.908], [-3.792, 0.0, 11.908], [-6.742, -3.649, 11.908], [-2.107, -7.298, 11.908], [-5.056, -10.948, 11.908], [-4.424, -5.474, 11.908], [-6.531, -12.772, 10.169], [-1.896, -16.421, 10.169], [-5.899, -7.298, 10.169], [-1.264, -10.948, 10.169], [-4.214, -14.597, 10.169], [-5.267, -1.825, 10.169], [-0.632, -5.474, 10.169], [-3.582, -9.123, 10.169], [-2.95, -3.649, 10.169], [-6.847, -15.509, 9.375], [-7.901, -2.737, 9.375], [-6.215, -10.035, 9.375], [-9.165, -13.684, 9.375], [-2.634, -0.912, 9.375], [-5.583, -4.561, 9.375], [-8.533, -8.211, 9.375], [-3.898, -11.86, 9.375], [-3.266, -6.386, 9.375], [-5.372, -13.684, 7.775], [-6.426, -0.912, 7.775], [-4.74, -8.211, 7.775], [-7.69, -11.86, 7.775], [-3.055, -15.509, 7.775], [-4.108, -2.737, 7.775], [-7.058, -6.386, 7.775], [-2.423, -10.035, 7.775], [-1.791, -4.561, 7.775], [-3.792, 0.0, 7.0], [-6.742, -3.649, 7.0], [-5.056, -10.948, 7.0], [-8.006, -14.597, 7.0], [-1.475, -1.825, 7.0], [-4.424, -5.474, 7.0], [-7.374, -9.123, 7.0], [-2.739, -12.772, 7.0], [-2.107, -7.298, 7.0]]}, "structure_after_dft": {"cell_A": [[-7.585, 0.0, 0.0], [-1.896, -16.421, 0.0], [0.0, 0.0, 27.325]], "symbols": ["Zr", "Se", "Se", "Zr", "Se", "Se", "Zr", "Se", "Se", "Zr", "Se", "Se", "Zr", "Se", "Se", "Zr", "Se", "Se", "Zr", "Se", "Se", "Zr", "Se", "Se", "Zr", "Se", "Se", "Zr", "Se", "Se", "Ti", "Ti", "Ti", "Ti", "Ti", "Ti", "Ti", "Ti", "Ti", "Ti", "Ti", "Ti", "Ti", "Ti", "Ti", "Ti", "Ti", "Ti", "Ti", "Ti", "Ti", "Ti", "Ti", "Ti", "Ti", "Ti", "Ti", "Ti", "Ti", "Ti", "Ti", "Ti", "Ti", "Ti", "Ti", "Ti", "Ti", "Ti", "Ti", "Ti", "Ti", "Ti", "Ti", "Ti", "Ti", "Ti", "Ti", "Ti", "Ti", "Ti", "Ti", "Ti", "Ti", "Ti", "Ti", "Ti", "Ti", "Ti", "Ti", "Ti", "Ti", "Ti", "Ti", "Ti", "Ti", "Ti", "Ti", "Ti", "Ti", "Ti", "Ti", "Ti"], "positions_A": [[-13.849, -19.811, 17.979], [-13.899, -17.942, 19.922], [-11.864, -18.393, 16.525], [-10.253, -20.265, 17.84], [-10.156, -18.06, 19.693], [-8.454, -18.756, 16.562], [-12.081, -16.598, 18.502], [-11.977, -14.674, 20.295], [-10.036, -15.33, 17.112], [-13.712, -13.427, 18.639], [-13.581, -11.362, 20.4], [-11.914, -12.313, 16.907], [-8.195, -16.631, 18.623], [-8.104, -14.566, 20.229], [-6.445, -15.472, 16.835], [-10.18, -13.398, 18.88], [-9.815, -11.238, 20.376], [-8.22, -12.453, 17.138], [-11.741, -10.422, 18.702], [-11.423, -7.916, 19.724], [-9.654, -9.307, 17.027], [-7.822, -10.321, 18.891], [-7.864, -8.107, 20.258], [-5.941, -9.32, 16.94], [-10.338, -6.687, 17.466], [-10.173, -4.779, 19.419], [-7.816, -6.504, 16.952], [-6.09, -7.073, 18.846], [-6.323, -4.592, 19.558], [-4.768, -5.5, 16.37], [-1.303, -10.949, 15.132], [-4.373, -14.524, 15.639], [-0.871, -5.445, 14.916], [-3.868, -9.325, 15.226], [-6.6, -12.822, 15.209], [0.229, -0.12, 15.158], [-3.011, -3.929, 15.182], [-6.039, -7.363, 15.188], [-4.653, -1.325, 15.43], [-9.273, -13.66, 14.484], [-2.456, -0.837, 14.16], [-8.821, -8.152, 14.643], [-3.942, -11.944, 14.324], [-6.835, -15.413, 14.225], [-8.068, -2.714, 14.491], [-3.453, -6.46, 14.328], [-6.465, -9.941, 14.379], [-5.785, -4.175, 14.476], [-7.69, -11.86, 12.725], [-3.055, -15.509, 12.725], [-7.058, -6.386, 12.725], [-2.423, -10.035, 12.725], [-5.372, -13.684, 12.725], [-6.426, -0.912, 12.725], [-1.791, -4.561, 12.725], [-4.74, -8.211, 12.725], [-4.108, -2.737, 12.725], [-8.006, -14.597, 11.889], [-1.475, -1.825, 11.889], [-7.374, -9.123, 11.889], [-2.739, -12.772, 11.889], [-3.792, 0.0, 11.889], [-6.742, -3.649, 11.889], [-2.107, -7.298, 11.889], [-5.056, -10.948, 11.889], [-4.424, -5.474, 11.889], [-6.531, -12.772, 10.212], [-1.896, -16.421, 10.212], [-5.899, -7.298, 10.212], [-1.264, -10.948, 10.212], [-4.214, -14.597, 10.212], [-5.267, -1.825, 10.212], [-0.632, -5.474, 10.212], [-3.582, -9.123, 10.212], [-2.95, -3.649, 10.212], [-6.847, -15.509, 9.379], [-7.901, -2.737, 9.379], [-6.215, -10.035, 9.379], [-9.165, -13.684, 9.379], [-2.634, -0.912, 9.379], [-5.583, -4.561, 9.379], [-8.533, -8.211, 9.379], [-3.898, -11.86, 9.379], [-3.266, -6.386, 9.379], [-5.372, -13.684, 7.76], [-6.426, -0.912, 7.76], [-4.74, -8.211, 7.76], [-7.69, -11.86, 7.76], [-3.055, -15.509, 7.76], [-4.108, -2.737, 7.76], [-7.058, -6.386, 7.76], [-2.423, -10.035, 7.76], [-1.791, -4.561, 7.76], [-3.792, 0.0, 6.963], [-6.742, -3.649, 6.963], [-5.056, -10.948, 6.963], [-8.006, -14.597, 6.963], [-1.475, -1.825, 6.963], [-4.424, -5.474, 6.963], [-7.374, -9.123, 6.963], [-2.739, -12.772, 6.963], [-2.107, -7.298, 6.963]]}}, {"contact_thickness": "10 planes", "contact_strains": [0.0183, 0.0035], "area_A2": 124.55, "weight": 0.5, "values": {"electron_barrier_eV": 0.558, "hole_barrier_eV": 0.484, "work_function_of_slab_underside_eV": 4.017, "vacuum_level_change_on_adding_sheet_eV": 1.087, "rigid_work_of_separation_J_per_m2": 2.99, "spacing_between_outer_planes_A": 1.609}, "largest_force_eV_per_A": 0.026, "structure_from_learned_potential": {"cell_A": [[-7.585, 0.0, 0.0], [-1.896, -16.421, 0.0], [0.0, 0.0, 29.849]], "symbols": ["Zr", "Se", "Se", "Zr", "Se", "Se", "Zr", "Se", "Se", "Zr", "Se", "Se", "Zr", "Se", "Se", "Zr", "Se", "Se", "Zr", "Se", "Se", "Zr", "Se", "Se", "Zr", "Se", "Se", "Zr", "Se", "Se", "Ti", "Ti", "Ti", "Ti", "Ti", "Ti", "Ti", "Ti", "Ti", "Ti", "Ti", "Ti", "Ti", "Ti", "Ti", "Ti", "Ti", "Ti", "Ti", "Ti", "Ti", "Ti", "Ti", "Ti", "Ti", "Ti", "Ti", "Ti", "Ti", "Ti", "Ti", "Ti", "Ti", "Ti", "Ti", "Ti", "Ti", "Ti", "Ti", "Ti", "Ti", "Ti", "Ti", "Ti", "Ti", "Ti", "Ti", "Ti", "Ti", "Ti", "Ti", "Ti", "Ti", "Ti", "Ti", "Ti", "Ti", "Ti", "Ti", "Ti", "Ti", "Ti", "Ti", "Ti", "Ti", "Ti", "Ti", "Ti", "Ti", "Ti", "Ti", "Ti", "Ti", "Ti", "Ti", "Ti", "Ti", "Ti", "Ti", "Ti", "Ti", "Ti", "Ti", "Ti", "Ti", "Ti", "Ti", "Ti", "Ti", "Ti"], "positions_A": [[-14.134, -24.04, 21.124], [-14.038, -21.943, 22.733], [-12.37, -22.864, 19.376], [-10.455, -23.956, 21.05], [-10.292, -21.993, 22.824], [-8.406, -22.706, 19.58], [-12.053, -20.822, 21.147], [-11.897, -18.721, 22.834], [-10.229, -19.745, 19.393], [-13.758, -17.706, 21.343], [-13.903, -15.5, 22.768], [-11.951, -16.664, 19.443], [-8.468, -20.776, 21.395], [-8.199, -18.589, 22.849], [-6.539, -19.832, 19.593], [-10.101, -17.662, 21.174], [-9.836, -15.255, 22.327], [-8.008, -16.651, 19.532], [-12.093, -14.502, 21.364], [-12.238, -11.983, 22.094], [-10.65, -12.829, 18.913], [-8.665, -14.075, 20.045], [-8.53, -12.122, 21.938], [-6.162, -13.807, 19.461], [-10.31, -10.707, 20.552], [-10.354, -8.855, 22.494], [-8.3, -9.353, 19.096], [-6.671, -11.193, 20.402], [-6.613, -8.98, 22.251], [-4.887, -9.612, 19.117], [-1.366, -11.255, 17.689], [-4.382, -14.666, 17.726], [-0.851, -5.655, 17.998], [-2.958, -8.65, 17.96], [-6.762, -12.774, 17.398], [-0.385, -0.286, 17.808], [-2.87, -3.577, 17.768], [-5.726, -7.474, 17.615], [-5.355, -1.852, 17.657], [-9.35, -13.826, 16.873], [-2.921, -0.843, 16.813], [-8.32, -8.228, 16.687], [-4.079, -11.592, 16.945], [-7.19, -15.466, 17.21], [-7.817, -2.896, 16.805], [-3.366, -6.239, 16.754], [-6.377, -10.1, 17.067], [-5.661, -4.645, 17.295], [-7.69, -11.86, 15.244], [-3.055, -15.509, 15.244], [-7.058, -6.386, 15.244], [-2.423, -10.035, 15.244], [-5.372, -13.684, 15.244], [-6.426, -0.912, 15.244], [-1.791, -4.561, 15.244], [-4.74, -8.211, 15.244], [-4.108, -2.737, 15.244], [-8.006, -14.597, 14.425], [-1.475, -1.825, 14.425], [-7.374, -9.123, 14.425], [-2.739, -12.772, 14.425], [-3.792, 0.0, 14.425], [-6.742, -3.649, 14.425], [-2.107, -7.298, 14.425], [-5.056, -10.948, 14.425], [-4.424, -5.474, 14.425], [-6.531, -12.772, 12.708], [-1.896, -16.421, 12.708], [-5.899, -7.298, 12.708], [-1.264, -10.948, 12.708], [-4.214, -14.597, 12.708], [-5.267, -1.825, 12.708], [-0.632, -5.474, 12.708], [-3.582, -9.123, 12.708], [-2.95, -3.649, 12.708], [-6.847, -15.509, 11.902], [-7.901, -2.737, 11.902], [-6.215, -10.035, 11.902], [-9.165, -13.684, 11.902], [-2.634, -0.912, 11.902], [-5.583, -4.561, 11.902], [-8.533, -8.211, 11.902], [-3.898, -11.86, 11.902], [-3.266, -6.386, 11.902], [-5.372, -13.684, 10.174], [-6.426, -0.912, 10.174], [-4.74, -8.211, 10.174], [-7.69, -11.86, 10.174], [-3.055, -15.509, 10.174], [-4.108, -2.737, 10.174], [-7.058, -6.386, 10.174], [-2.423, -10.035, 10.174], [-1.791, -4.561, 10.174], [-3.792, 0.0, 9.378], [-6.742, -3.649, 9.378], [-5.056, -10.948, 9.378], [-8.006, -14.597, 9.378], [-1.475, -1.825, 9.378], [-4.424, -5.474, 9.378], [-7.374, -9.123, 9.378], [-2.739, -12.772, 9.378], [-2.107, -7.298, 9.378], [-4.214, -14.597, 7.78], [-5.267, -1.825, 7.78], [-3.582, -9.123, 7.78], [-6.531, -12.772, 7.78], [-1.896, -16.421, 7.78], [-2.95, -3.649, 7.78], [-5.899, -7.298, 7.78], [-1.264, -10.948, 7.78], [-0.632, -5.474, 7.78], [-2.634, -0.912, 7.0], [-5.583, -4.561, 7.0], [-3.898, -11.86, 7.0], [-6.847, -15.509, 7.0], [-7.901, -2.737, 7.0], [-3.266, -6.386, 7.0], [-6.215, -10.035, 7.0], [-9.165, -13.684, 7.0], [-8.533, -8.211, 7.0]]}, "structure_after_dft": {"cell_A": [[-7.585, 0.0, 0.0], [-1.896, -16.421, 0.0], [0.0, 0.0, 29.849]], "symbols": ["Zr", "Se", "Se", "Zr", "Se", "Se", "Zr", "Se", "Se", "Zr", "Se", "Se", "Zr", "Se", "Se", "Zr", "Se", "Se", "Zr", "Se", "Se", "Zr", "Se", "Se", "Zr", "Se", "Se", "Zr", "Se", "Se", "Ti", "Ti", "Ti", "Ti", "Ti", "Ti", "Ti", "Ti", "Ti", "Ti", "Ti", "Ti", "Ti", "Ti", "Ti", "Ti", "Ti", "Ti", "Ti", "Ti", "Ti", "Ti", "Ti", "Ti", "Ti", "Ti", "Ti", "Ti", "Ti", "Ti", "Ti", "Ti", "Ti", "Ti", "Ti", "Ti", "Ti", "Ti", "Ti", "Ti", "Ti", "Ti", "Ti", "Ti", "Ti", "Ti", "Ti", "Ti", "Ti", "Ti", "Ti", "Ti", "Ti", "Ti", "Ti", "Ti", "Ti", "Ti", "Ti", "Ti", "Ti", "Ti", "Ti", "Ti", "Ti", "Ti", "Ti", "Ti", "Ti", "Ti", "Ti", "Ti", "Ti", "Ti", "Ti", "Ti", "Ti", "Ti", "Ti", "Ti", "Ti", "Ti", "Ti", "Ti", "Ti", "Ti", "Ti", "Ti", "Ti", "Ti"], "positions_A": [[-14.077, -23.905, 21.137], [-13.99, -21.842, 22.744], [-12.324, -22.758, 19.354], [-10.373, -23.879, 21.021], [-10.273, -21.955, 22.812], [-8.331, -22.602, 19.62], [-12.004, -20.709, 21.157], [-11.89, -18.646, 22.917], [-10.221, -19.582, 19.419], [-13.719, -17.594, 21.421], [-13.764, -15.377, 22.784], [-11.842, -16.592, 19.472], [-8.484, -20.674, 21.387], [-8.123, -18.52, 22.897], [-6.506, -19.726, 19.659], [-10.051, -17.703, 21.224], [-9.734, -15.199, 22.256], [-7.968, -16.598, 19.546], [-11.982, -14.35, 21.373], [-12.214, -11.87, 22.082], [-10.646, -12.787, 18.893], [-8.636, -13.978, 20.004], [-8.478, -12.06, 21.945], [-6.119, -13.784, 19.475], [-10.256, -10.67, 20.502], [-10.303, -8.796, 22.438], [-8.271, -9.256, 19.044], [-6.664, -11.128, 20.359], [-6.557, -8.917, 22.209], [-4.863, -9.618, 19.085], [-1.315, -11.218, 17.704], [-4.34, -14.641, 17.704], [-0.78, -5.372, 18.156], [-2.959, -8.617, 17.95], [-6.756, -12.728, 17.439], [-0.293, -0.202, 17.745], [-3.002, -3.668, 17.713], [-5.674, -7.412, 17.672], [-5.302, -1.823, 17.648], [-9.335, -13.754, 16.845], [-2.932, -0.768, 16.922], [-8.349, -8.126, 16.674], [-4.094, -11.472, 16.992], [-7.13, -15.448, 17.193], [-7.951, -2.807, 16.825], [-3.253, -6.286, 16.741], [-6.378, -10.01, 17.018], [-5.685, -4.535, 16.993], [-7.69, -11.86, 15.247], [-3.055, -15.509, 15.247], [-7.058, -6.386, 15.247], [-2.423, -10.035, 15.247], [-5.372, -13.684, 15.247], [-6.426, -0.912, 15.247], [-1.791, -4.561, 15.247], [-4.74, -8.211, 15.247], [-4.108, -2.737, 15.247], [-8.006, -14.597, 14.417], [-1.475, -1.825, 14.417], [-7.374, -9.123, 14.417], [-2.739, -12.772, 14.417], [-3.792, 0.0, 14.417], [-6.742, -3.649, 14.417], [-2.107, -7.298, 14.417], [-5.056, -10.948, 14.417], [-4.424, -5.474, 14.417], [-6.531, -12.772, 12.731], [-1.896, -16.421, 12.731], [-5.899, -7.298, 12.731], [-1.264, -10.948, 12.731], [-4.214, -14.597, 12.731], [-5.267, -1.825, 12.731], [-0.632, -5.474, 12.731], [-3.582, -9.123, 12.731], [-2.95, -3.649, 12.731], [-6.847, -15.509, 11.907], [-7.901, -2.737, 11.907], [-6.215, -10.035, 11.907], [-9.165, -13.684, 11.907], [-2.634, -0.912, 11.907], [-5.583, -4.561, 11.907], [-8.533, -8.211, 11.907], [-3.898, -11.86, 11.907], [-3.266, -6.386, 11.907], [-5.372, -13.684, 10.213], [-6.426, -0.912, 10.213], [-4.74, -8.211, 10.213], [-7.69, -11.86, 10.213], [-3.055, -15.509, 10.213], [-4.108, -2.737, 10.213], [-7.058, -6.386, 10.213], [-2.423, -10.035, 10.213], [-1.791, -4.561, 10.213], [-3.792, 0.0, 9.388], [-6.742, -3.649, 9.388], [-5.056, -10.948, 9.388], [-8.006, -14.597, 9.388], [-1.475, -1.825, 9.388], [-4.424, -5.474, 9.388], [-7.374, -9.123, 9.388], [-2.739, -12.772, 9.388], [-2.107, -7.298, 9.388], [-4.214, -14.597, 7.766], [-5.267, -1.825, 7.766], [-3.582, -9.123, 7.766], [-6.531, -12.772, 7.766], [-1.896, -16.421, 7.766], [-2.95, -3.649, 7.766], [-5.899, -7.298, 7.766], [-1.264, -10.948, 7.766], [-0.632, -5.474, 7.766], [-2.634, -0.912, 6.976], [-5.583, -4.561, 6.976], [-3.898, -11.86, 6.976], [-6.847, -15.509, 6.976], [-7.901, -2.737, 6.976], [-3.266, -6.386, 6.976], [-6.215, -10.035, 6.976], [-9.165, -13.684, 6.976], [-8.533, -8.211, 6.976]]}}], "notes_on_the_results": {"notes": ["in the first cell, the contact's top atoms have rearranged, by up to 0.84 Å over the learned potential's relaxation and DFT's, while the slab's underside was held flat, so the barriers and the step in the vacuum level include any change that this makes in the contact", "in the first cell, the atoms of the sheet's lowest plane lie from 1.14 to 1.91 Å over the contact's top plane, and the barriers are means over places that differ by up to 0.45 eV", "in the second cell, the contact's top atoms have rearranged, by up to 0.83 Å over the learned potential's relaxation and DFT's, while the slab's underside was held flat, so the barriers and the step in the vacuum level include any change that this makes in the contact", "in the second cell, the atoms of the sheet's lowest plane lie from 1.15 to 1.91 Å over the contact's top plane, and the barriers are means over places that differ by up to 0.45 eV", "a bond in the sheet has changed by over 10%, so the barriers only say where the free sheet's edges would lie"]}, "run_times": ["starting structure from the learned potential PET-MAD, 2 runs (102 to 120 atoms): 93 to 143 s each on 16 vCPUs (AMD EPYC, Intel Xeon).", "r²SCAN+rVV10 relaxation in our DFT code, 2 runs (102 to 120 atoms): 710 to 1,256 s each on 60 vCPUs (AMD EPYC).", "r²SCAN+rVV10 single point in our DFT code, 2 runs (102 to 120 atoms): 149 to 187 s each on 60 vCPUs (AMD EPYC).", "r²SCAN+rVV10 single points on the whole and its two parts in our DFT code, 2 runs (102 to 120 atoms): 340 to 424 s each on 60 vCPUs (AMD EPYC, Intel Xeon)."]}